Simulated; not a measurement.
{"formula": "K3SmGa3B12S12I", "space_group": "P6_322", "property": "relaxed structure and ground state", "method": {"name": "optB88-vdW", "program": "VASP 6.6.1", "in_general": "The crystal is relaxed with density functional theory in VASP, a plane-wave PAW code, using optB88-vdW, a nonlocal van der Waals functional, with spin. DFT starts from a learned potential's guess (PET-MAD or PET-OMat) where that lies near the starting structure, and from the starting structure too where the guess goes far. A few collinear magnetic orders are tried wherever a moment survives, and the relaxation keeps the starting symmetry unless such an order lowers it. All this is at 0 K, for perfectly ordered crystals, without zero-point energy, spin–orbit coupling or a Hubbard U. VASP gives the energies, forces and stresses, and our own optimiser moves the atoms and the cell, with the stress corrected for the finite cutoff.", "caveats": ["Sm's empty 4f level may really lie below the conduction band, and narrow the gap.", "Holding 4f in the core can leave false steps in formation energy against La and Lu, which keep it in the valence. We haven't measured them in optB88-vdW. A frozen 4f shell overstates the lanthanides' contraction. In our r²SCAN tests against measured cells, insulators' volumes were typically 2% too large with Pr or Nd and 1 to 2% too small with Dy to Tm, against 0.5% too large with Y, La or Lu.", "Spin–orbit coupling, which is left out, may narrow this gap. In our tests on 207 iodides, pooled over methods from PBE and r²SCAN to hybrids and G₀W₀, it took 0.2 eV off the gap in the median, and up to 0.5.", "Our PAW files hold the 4f electrons of Sm in the core, as those of a trivalent ion, so its 4f moments and levels are left out unless a method treats that shell by name."]}, "notes": ["Sm is calculated as trivalent, with its 4f electrons held in the core, so their moment and levels are left out."], "values": {"volume_Å3_per_atom": 20.95, "density_g_per_cm3": 2.77, "formation_energy_eV_per_atom": -0.857, "band_gap_eV": 2.48, "least_direct_gap_eV": 2.49, "magnetic_order_without_4f_moments": "none"}, "structure": {"cell": {"a": 12.867, "c": 9.352}, "sites": [["K", "6g", 0.7836, 0, 0], ["Sm", "2c", "1/3", "2/3", 0.25], ["Ga", "6g", 0.4582, 0, 0], ["B", "12i", 0.2037, 0.5355, 0.7838], ["B", "12i", 0.2524, 0.5882, 0.6068], ["S", "12i", 0.0659, 0.3894, 0.8195], ["S", "12i", 0.1592, 0.5048, 0.4467], ["I", "2b", 0, 0, 0.25]], "relaxed_in": "optB88-vdW", "starting_structure": "a measured one from the Crystallography Open Database", "before_relaxation": {"space_group": "P6_322", "cell": {"a": 12.921, "c": 9.318}, "sites": [["K", "6g", 0.7851, 0, 0], ["Sm", "2c", "1/3", "2/3", 0.25], ["Ga", "6g", 0.4618, 0, 0], ["B", "12i", 0.2034, 0.5358, 0.7832], ["B", "12i", 0.2504, 0.5879, 0.6062], ["S", "12i", 0.0645, 0.393, 0.8205], ["S", "12i", 0.1592, 0.5067, 0.4459], ["I", "2b", 0, 0, 0.25]]}}, "measured": ["Measured at an unlisted temperature: a = 12.921 Å and c = 9.318 Å (Guo et al., Chemical Communications, 2009; COD 7104623). The relaxed volume is 0.5% smaller. In the measured cell, the relaxed fractional coordinates put every atom within 0.06 Å of its measured place."], "notes_on_the_results": {"notes": ["Relaxed K₃SmGa₃B₁₂S₁₂I: space group P6_322, 64 atoms in the primitive cell, 20.95 Å³ per atom, 2.77 g/cm³", "Neighbours: K has 4 S (2 at 3.26 and 2 at 3.57 Å) and 2 I at 3.64 Å [2 more S at 3.98 Å]. Sm has 6 S at 2.84 Å [SmS₆ octahedron, angles 83 to 101°]. Ga has 4 S (2 at 2.26 and 2 at 2.38 Å) [GaS₄ tetrahedron, angles 102 to 117°]. B1 and B2 have 5 B at 1.77 to 1.82 Å and 1 S at 1.86 to 1.88 Å. S1 has 1 B at 1.86 Å, 1 Ga at 2.26 Å (B–S–Ga 95°) and 1 K at 3.57 Å. S2 has 1 B at 1.88 Å, 1 Ga at 2.38 Å (B–S–Ga 95°), 1 Sm at 2.84 Å and 1 K at 3.26 Å. I has 6 K at 3.64 Å.", "Formation energy: −0.857 eV per atom, from bcc K (space group Im-3m), rhombohedral Sm (space group R-3m), α-Ga (space group Cmce), α-rhombohedral B (space group R-3m), orthorhombic S₈ (space group Fddd) and solid I₂ (space group Cmce).", "Holding 4f in the core can leave false steps in formation energy against La and Lu, which keep it in the valence. We haven't measured them in optB88-vdW. A frozen 4f shell overstates the lanthanides' contraction. In our r²SCAN tests against measured cells, insulators' volumes were typically 2% too large with Pr or Nd and 1 to 2% too small with Dy to Tm, against 0.5% too large with Y, La or Lu. Sm's empty 4f level may really lie below the conduction band, and narrow the gap.", "Magnetism: no moments survive from a start with parallel spins. Sm's 4f moment is left out, since its 4f electrons are held in the core.", "Band gap (optB88-vdW): 2.48 eV, indirect, from Γ to a point near k = (0, 0, 0.43). At their nearest, the two edges' k-points lie 0.29 Å⁻¹ apart. The least direct gap is 2.49 eV, at Γ. Spin–orbit coupling, which is left out, may narrow this gap. In our tests on 207 iodides, pooled over methods from PBE and r²SCAN to hybrids and G₀W₀, it took 0.2 eV off the gap in the median, and up to 0.5. Here k is in the reciprocal axes of the conventional cell."]}, "run_times": {"this_calculation": ["The learned potential PET-OMat, first guess at the structure, which DFT may not use (64 atoms): 14 s on 4 vCPUs (Intel Xeon).", "VASP, optB88-vdW single point, 2 runs (64 atoms): 7.8 min (2×2×2 k-mesh, spin-polarised, light settings) and 12 min (36 k-points) on 32 vCPUs.", "The learned potential PET-OMat, finite-difference Hessian to precondition DFT's relaxation (64 atoms): 16 s on 4 vCPUs (Intel Xeon).", "VASP, optB88-vdW relaxation (64 atoms, 2×2×2 k-mesh, 3 steps): 16 min on 32 vCPUs (Intel Xeon).", "VASP, optB88-vdW single point with band energies (64 atoms, 12 k-points, bands at 46 k-points): 50 min on 32 vCPUs (AMD EPYC).", "Together these used 46 vCPU-hours."]}}